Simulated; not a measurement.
{"formula": "PbBiO2Br", "space_group": "Cmcm", "property": "band gap", "method": {"name": "HSE06, without phonons or spin–orbit coupling, but for the values that name the coupling", "program": "dft", "known_error": "In our tests on ten halides of Tl or Pb, HSE06 without spin–orbit coupling missed the measured gap by 0.3 eV on average, either way."}, "notes": ["HSE06's band edges were sought on its k-mesh, at points where the ground state's bands lie at or near their edges, and where its own levels pointed to a narrower gap. So a place that symmetry doesn't fix is usually taken from those bands, and is only rough.", "The change that spin–orbit coupling makes to the gap is from HSE06 made self-consistent with it.", "In our tests on five halides of Tl or Pb, HSE06's gap with the coupling was 0.4 to 1.0 eV narrower than the measured one.", "Coordinates of k are in the reciprocal axes of the conventional cell."], "values": {"band_gap_eV": 2.87, "gap_type": "indirect", "valence_top_at": "near k = (0.39, 1, 0.41)", "conduction_bottom_at": "Γ", "least_direct_gap_eV": 3.15, "least_direct_gap_at": "Γ", "band_gap_with_spin_orbit_eV": 2.68, "least_direct_gap_with_spin_orbit_eV": 2.98}, "measured": ["Measured on PbBiO2Br (anti-ThCr2Si2 type): band gap 2.47 eV.", "Measured on PbBiO2Br (alloy, I4/mmm): band gap 2.47 eV (optical absorption edge).", "Measured on PbBiO2Br (alloy, I4/mmm): band gap 2.3 eV (absorption edge in diffuse reflectance at ambient pressure).", "Measured on PbBiO2Br (alloy, I4/mmm): band gap 2.64 eV (optical absorption)."], "structure": {"cell": {"a": 5.714, "b": 12.952, "c": 5.648}, "sites": [["Pb", "4c", 0, 0.1013, 0.25], ["Bi", "4c", 0, 0.4158, 0.25], ["O", "8e", 0.2646, 0, 0], ["Br", "4c", 0, 0.7545, 0.25]], "relaxed_in": "r²SCAN", "starting_structure": "a calculated one from the Open Quantum Materials Database"}, "ground_state": {"method": "r²SCAN", "program": "dft", "energy_above_hull_meV_per_atom": 0, "band_gap_eV": 2.4, "band_gap_with_spin_orbit_eV": 2.2, "magnetic_order": "none"}, "run_times": {"this_property": ["HSE06 single point with band energies, 2 runs (10 atoms): 10 s (48 k-points, bands at 6 k-points) and 12 s (3×3×3 k-mesh, bands at 2 k-points) on 16 vCPUs (AMD EPYC).", "HSE06+SOC single point with band energies (10 atoms, 3×3×3 k-mesh, bands at 2 k-points): 34 s on 16 vCPUs (AMD EPYC).", "Together these used 15 vCPU-minutes."]}}